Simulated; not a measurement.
{"formula": "Sc2HfN2", "space_group": "R-3m", "property": "surface energy and work function", "of": {"face": "(1 0 -1 1)", "termination": "Sc, with N at 1.06 Å and Hf at 2.13 Å beneath it as cut"}, "method": {"name": "r²SCAN on a slab", "program": "dft", "known_error": "In our r²SCAN tests on four faces of Fe and Ni, work functions were 0.25 to 1.0 eV too low, and Fe's mean surface energy matched measurement; other magnets' are untested."}, "notes": ["The slab was started in the crystal's magnetic order, and no other was tried at the face.", "The surface stress is rough: in our test on one face of a metal, it went from 0.8 to 1.9 N/m with the mesh and the thickness.", "The cut isn't flat, but goes round some atoms.", "The slab is bare and stoichiometric. A learned potential (PET-OMat) chose its cut and starting positions, from which r²SCAN relaxed it. A reconstruction may have been missed, and no other thickness was tried.", "The values leave out spin–orbit coupling."], "caution": "The crystal's structure or ground state is in some doubt; see the notes after the results.", "values": {"surface_energy_J_per_m2": 2.28, "work_function_eV": 3.25, "tensile_surface_stress_averaged_over_directions_N_per_m": 1.6, "outer_atoms_move_out_from_slab_middle_A": {"Sc": -0.1}}, "structure": {"cell": {"a": 3.211, "c": 23.782}, "sites": [["Sc", "6c", 0, 0, 0.2274], ["Hf", "3a", 0, 0, 0], ["N", "6c", 0, 0, 0.3877]], "relaxed_in": "r²SCAN", "starting_structure": "a calculated one from the Alexandria database", "slab": {"atoms": 20, "thickness_A": 11.0, "surface_cell": {"a": 3.21, "b": 8.14, "gamma": 101.4}}}, "ground_state": {"method": "r²SCAN", "program": "dft", "energy_above_hull_meV_per_atom": 81, "magnetic_order": "antiferromagnetic"}, "notes_on_the_results": {"notes": ["The cut breaks 35.1 Sc–Sc (3.21 to 3.43 Å), 15.6 Sc–Hf (3.13 Å), 7.8 Hf–Hf (3.21 Å), 7.8 Hf–N (2.26 Å) and 7.8 Sc–N (2.22 Å) bonds per nm², for the two new faces together.", "Another cut of this face gives 2.25 J/m².", "The remaining notes are on the crystal's structure and ground state.", "Only some starts reach its moments, and DFT often gives such a metal moments that the real one lacks, so this one's may not be real."]}, "run_times": {"this_property": ["The learned potential PET-OMat, first guess at the structure, which DFT may not use (5 atoms): 18 s on 4 vCPUs (Intel Xeon).", "The learned potential PET-OMat, screening and relaxations of candidate slabs, 3 runs (at most 96 atoms): from 29 s (1 face) to 52 s (14 faces) on 16 vCPUs, summing to 1.9 min.", "r²SCAN relaxation in a fixed cell (10 atoms, 144 k-points, spin-polarised, cell with vacuum, 5 steps): 35 s on 4 vCPUs (AMD EPYC 9R45).", "r²SCAN relaxation in a fixed cell, 3 runs (spin-polarised, cell with vacuum, 6 steps): from 2.6 min (20 atoms, 60 k-points) to 11 min (40 atoms, 30 k-points) on 16 vCPUs (Intel Xeon), summing to 20 min.", "r²SCAN single point, 2 runs (spin-polarised): 59 s (10 atoms, 289 k-points, cell with vacuum) and 4.0 min (5 atoms, 2,601 k-points) on 4 vCPUs (Intel Xeon).", "r²SCAN single point, 6 runs (spin-polarised): from 88 s (5 atoms, 2,856 k-points) to 18 min (40 atoms, 63 k-points, cell with vacuum) on 16 vCPUs (Intel Xeon), summing to 34 min.", "Together these used 15 vCPU-hours.", "These runs were for 4 cuts of its faces together."]}}